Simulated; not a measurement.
{"formula": "CsAlSiO4", "space_group": "Pna2_1", "property": "spin–orbit splittings at the band edges", "method": {"name": "r²SCAN with spin–orbit coupling", "program": "dft", "known_error": "In our tests on 11 semiconductors with no atom heavier than tellurium, r²SCAN's split-off energies were typically 5% under the measured ones (in Carrier and Wei, arXiv:cond-mat/0403409), while its gaps are usually too narrow, and its spin splittings have had only one test against measurement (Sakano et al., arXiv:1205.3005)."}, "notes": ["The bands, and so the gap, were made self-consistent with spin–orbit coupling, with no atom moved.", "The remaining notes are on the crystal's structure and ground state.", "The gap in r²SCAN is typically 20 to 30% too narrow, by our tests."], "structure": {"cell": {"a": 8.938, "b": 9.445, "c": 5.435}, "sites": [["Cs", "4a", 0.0007, 0.2017, 0], ["Al", "4a", 0.1833, 0.5842, -0.0087], ["Si", "4a", 0.19, 0.4154, 0.491], ["O", "4a", 0.0099, 0.4116, 0.4908], ["O", "4a", 0.2483, 1.0132, 0.7661], ["O", "4a", 0.2474, 0.7563, 0.9552], ["O", "4a", 0.2481, 0.9808, 0.2486]], "relaxed_in": "r²SCAN", "starting_structure": "a measured one from the Crystallography Open Database"}, "values": {"r²SCAN_gap_without_the_coupling_eV": 5.38, "r²SCAN_gap_with_the_coupling_eV": 5.38, "valence_top_at": "Γ", "conduction_bottom_at": "Γ", "valence_spin_splitting_meV": 0, "valence_spin_splitting_coefficient_α_eV_Å": "under 0.05", "conduction_spin_splitting_meV": 0, "conduction_spin_splitting_coefficient_α_eV_Å": "under 0.05"}, "ground_state": {"method": "r²SCAN", "program": "dft", "energy_above_hull_meV_per_atom": 0, "magnetic_order": "none"}, "notes_on_the_results": {"notes": ["Without the coupling, neither edge is a threefold level that lies clear of the other bands, so no split-off energy is given.", "Spins at the valence edge: the band's two branches lie within 1 meV of each other. Near Γ they have no splitting that is linear in k, or one with a coefficient under 0.05 eV Å. The fit gives about 0.012, which is too small to be resolved here.", "Spins at the conduction edge: the band's two branches lie within 1 meV of each other. Near Γ they have no splitting that is linear in k, or one with a coefficient under 0.05 eV Å."]}, "run_times": {"this_property": ["r²SCAN+SOC single point with band energies (28 atoms, 24 k-points, with a search for the band edges over many further k-points): 1.9 min on 16 vCPUs (AMD EPYC)."]}}